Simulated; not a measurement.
{"formula": "LaYPTe", "space_group": "R3m", "property": "Bader charges", "method": {"name": "r²SCAN+rVV10, with Bader's analysis of the density", "program": "our DFT code", "known_error": "In our tests on over 100 crystals, our DFT code's and VASP's mean charges of an element differed by 0.01 e in the median, and by about 0.3 e at most, in perchlorates, where our DFT code's match a calculation with all the electrons."}, "notes": ["A Bader charge is not an oxidation state: in a salt it's usually smaller, and in an alloy it also counts how the atoms share the space.", "Our own script averages the atoms' charges, and gives any maximum of the density on a bond between two like atoms of a non-metal or metalloid to those atoms.", "Electrons between the atoms, as in an electride, count as an atom's unless the density has a maximum there.", "The values leave out spin–orbit coupling."], "values": {"mean_charges_e": {"La": 1.56, "Y": 1.74, "P": -1.98, "Te": -1.32}, "mean_basin_volumes_Å3": {"La": 23.0, "Y": 17.2, "P": 32.0, "Te": 40.8}}, "structure": {"cell": {"a": 4.175, "c": 22.462}, "sites": [["La", "3a", 0, 0, 0], ["Y", "3a", 0, 0, 0.1929], ["P", "3a", 0, 0, 0.5933], ["Te", "3a", 0, 0, 0.4337]], "relaxed_in": "r²SCAN+rVV10", "starting_structure": "a calculated one from the Alexandria database"}, "ground_state": {"method": "r²SCAN+rVV10", "program": "our DFT code", "energy_above_hull_meV_per_atom": 94, "magnetic_order": "none"}, "run_times": {"this_property": ["Our DFT code, r²SCAN+rVV10 single point with Bader charges (4 atoms, 2,048 k-points): 30 s on 4 vCPUs (AMD EPYC)."]}}